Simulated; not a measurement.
{"formula": "AgTeF5", "space_group": "C2/c", "property": "orbital make-up of the electronic states", "method": {"name": "r²SCAN, with Löwdin's projections of the states", "program": "our DFT code", "known_error": "In our tests on 61 crystals, our DFT code and VASP agreed within 0.05 eV on a centre and 1 point on a share nine times in ten, but another choice of orbitals often changes a share by 10 to 60% of itself, and typically moves a centre by 0.1 eV, or by 0.3 for an early metal's d and 0.7 for a metal's p."}, "notes": ["Our DFT code projects the states on free atoms' orbitals, made orthogonal by Löwdin's method, and our own script averages over energy, so counts and shares are approximate.", "A shell's centre is the mean energy of the middle 80% of its filled states, over all its element's atoms, and its marks are the means around their 10% and 90% points. Its count includes its share of the bonds, so a formally empty shell has one too.", "What a shell has below the lowest energy that is counted, as in the 2s bands of N, O and F, is left out, so its count can be short.", "Energies are from the valence-band top, and states are counted down to −12 eV, or −17 for Te 5s. A shell may have gaps between its marks, so its centre is a mean and needn't be a level. Weight in a distant band can pull a mark far out, and the centre too.", "The shares of the highest filled and the lowest empty state are means over any states that are degenerate with them. Those within 0.3 eV can differ, since a flatter band nearby can outweigh that state.", "The rest of the states lies in shells that aren't named, such as most elements' outer s, or in no orbital, as between the atoms. Most metals' empty p shells aren't projected on, so their neighbours' counts and shares take in part of that weight.", "These states are calculated without spin–orbit coupling, which would split Te 5p.", "The remaining notes are on the crystal's structure and ground state.", "r²SCAN puts Cu's and Ag's filled d levels too high, so such a compound's gap is typically 1 to 2 eV too narrow, and can close."], "caution": "The crystal's structure or ground state is in some doubt; see the notes after the results.", "values": {"filled_shells": {"Ag 4d": {"electrons_per_atom": 9.9, "centre_eV": -1.27, "lower_mark_eV": -2.4, "upper_mark_eV": -0.7}, "Te 5s": {"electrons_per_atom": 1.8, "centre_eV": -9.04, "lower_mark_eV": -12.7, "upper_mark_eV": -1.0}, "Te 5p": {"electrons_per_atom": 1.3, "centre_eV": -6.94, "lower_mark_eV": -8.3, "upper_mark_eV": -3.8}, "F 2p": {"electrons_per_atom": 5.5, "centre_eV": -4.8, "lower_mark_eV": -7.0, "upper_mark_eV": -3.2}}, "shares_within_0.3_eV_of_the_valence_band_top_percent": {"Ag 4d": 51, "F 2p": 33, "Te 5s": 11, "Te 5p": 2, "the rest": 2}, "shares_within_0.3_eV_of_the_conduction_band_bottom_percent": {"Te 5p": 71, "F 2p": 17, "Ag 4d": 1, "Te 5s": 1, "the rest": 11}, "shares_of_the_highest_filled_state_percent": {"F 2p": 41, "Ag 4d": 40, "Te 5s": 16, "the rest": 3}, "shares_of_the_lowest_empty_state_percent": {"Te 5p": 71, "F 2p": 17, "Ag 4d": 1, "the rest": 12}}, "structure": {"cell": {"a": 9.435, "b": 6.763, "c": 8.629, "beta": 114.83}, "sites": [["Ag", "4e", 0, 0.4801, 0.25], ["Te", "4a", 0, 0, 0], ["F", "4e", 0, 0.0446, 0.25], ["F", "8f", 0.0453, 0.2949, 0.9967], ["F", "8f", 0.2316, 0.0624, 0.6171]], "relaxed_in": "r²SCAN", "starting_structure": "a calculated one from the Alexandria database"}, "ground_state": {"method": "r²SCAN", "program": "our DFT code", "energy_above_hull_meV_per_atom": 174, "magnetic_order": "none"}, "notes_on_the_results": {"notes": ["The remaining notes are on the crystal's structure and ground state.", "The crystal's relaxation moved far from the starting structure.", "The crystal lies 174 meV per atom above another structure of this formula, one built by analogy with a form of TlTeF₅, in space group Pnma."]}, "run_times": {"this_property": ["Our DFT code, r²SCAN single point with density of states (14 atoms, 5×5×5 k-mesh, 11×11×11 k-mesh for the density of states): 36 s on 16 vCPUs (AMD EPYC)."]}}